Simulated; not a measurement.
{"formula": "SrPt2ZnAl", "space_group": "I-4m2", "property": "Bader charges", "method": {"name": "r²SCAN, with Bader's analysis of the density", "program": "our DFT code", "known_error": "In our tests on over 100 crystals, our DFT code's and VASP's mean charges of an element differed by 0.01 e in the median, and by about 0.3 e at most, in perchlorates, where our DFT code's match a calculation with all the electrons."}, "notes": ["A Bader charge is not an oxidation state: in a salt it's usually smaller, and in an alloy it also counts how the atoms share the space.", "Our own script averages the atoms' charges, and gives any maximum of the density on a bond between two like atoms of a non-metal or metalloid to those atoms.", "Electrons between the atoms, as in an electride, count as an atom's unless the density has a maximum there.", "The values leave out spin–orbit coupling."], "structure": {"cell": {"a": 4.193, "c": 11.228}, "sites": [["Sr", "2a", 0, 0, 0], ["Pt", "4e", 0, 0, 0.3781], ["Zn", "2c", 0, 0.5, 0.25], ["Al", "2d", 0, 0.5, 0.75]], "relaxed_in": "r²SCAN", "starting_structure": "a calculated one from the Alexandria database"}, "values": {"mean_charges_e": {"Sr": 1.42, "Pt": -1.83, "Zn": 0.4, "Al": 1.84}, "mean_basin_volumes_Å3": {"Sr": 17.8, "Pt": 29.7, "Zn": 13.8, "Al": 7.8}}, "ground_state": {"method": "r²SCAN", "program": "our DFT code", "energy_above_hull_meV_per_atom": 22, "magnetic_order": "none"}, "run_times": {"this_property": ["Our DFT code, r²SCAN single point with Bader charges (5 atoms, 864 k-points): 19 s on 4 vCPUs (AMD EPYC)."]}}